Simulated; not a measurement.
{"formula": "Ba3GaO", "space_group": "Pm-3m", "property": "relaxed structure and formation energy", "method": {"name": "r²SCAN+rVV10", "program": "dft", "known_error": "On compounds with a large volume per atom in our tests, it missed measured formation enthalpies by 0.06 eV per atom and volumes by 1.7% on average. Its competing phases and elements may have used one too. Put on one zero, their energies agreed within 0.13 meV per atom in nine of ten, but about one magnetic run in fifty ended in another state."}, "notes": ["A learned potential took the relaxation's first steps, and DFT finished it. No distortion of lower symmetry was looked for, except any that an order of spins or orbitals brings, so the crystal may be unstable against one.", "The hull is built from a list of measured and predicted phases of these elements, in the same method. Most of those were relaxed by a learned potential and then loosely by DFT, which in a few left the potential's cell as it was.", "The states at the Fermi level are averaged over about 0.1 eV.", "The formation energy is relative to bcc Ba, α-Ga and O₂ molecules."], "caution": "Some of these results are doubtful; see the notes after them.", "values": {"formation_energy_eV_per_atom": -1.332, "energy_above_hull_meV_per_atom": 22, "cohesive_energy_eV_per_atom": 3.84, "band_gap_eV": 0.0, "states_at_fermi_level_per_eV_per_atom": 0.7, "unenhanced_sommerfeld_coefficient_mJ_per_K2_per_mol_of_atoms": 1.64, "density_g_per_cm3": 5.25, "volume_Å3_per_atom": 31.49, "magnetic_order": "ferromagnetic", "kind_of_order_is_decided_in_this_method": true, "net_moment_μB_per_formula_unit": 0.73, "dimensions_of_bonding": 3, "is_polar": false, "nearest_neighbours_Å": {"Ba–O": 2.7, "Ba–Ga": 3.82}, "neighbours": {"Ba": "2 O at 2.70 Å (180° apart), 8 Ba at 3.82 Å and 4 Ga at 3.82 Å", "Ga": "12 Ba at 3.82 Å [cuboctahedron]", "O": "6 Ba at 2.70 Å [OBa₆ octahedron]"}, "lowest_mixture_of_other_formulas": [{"formula": "Ba3Ga2", "space_group": "C2/c", "share_of_atoms": 0.5, "formation_energy_eV_per_atom": -0.416, "structure_is_by_analogy": true}, {"formula": "BaO", "space_group": "Fm-3m", "share_of_atoms": 0.4, "formation_energy_eV_per_atom": -2.831, "structure_is_from": "the Materials Project"}, {"formula": "Ba", "share_of_atoms": 0.1}], "energy_above_that_mixture_meV_per_atom": 8}, "structure": {"cell": {"a": 5.4}, "sites": [["Ba", "3c", 0, 0.5, 0.5], ["Ga", "1a", 0, 0, 0], ["O", "1b", 0.5, 0.5, 0.5]], "relaxed_in": "r²SCAN+rVV10", "before_relaxation": {"source": "a calculated one from the Alexandria database", "space_group": "Pm-3m", "cell": {"a": 5.496}, "sites": [["Ba", "3c", 0, 0.5, 0.5], ["Ga", "1a", 0, 0, 0], ["O", "1b", 0.5, 0.5, 0.5]]}}, "notes_on_the_results": {"notes": ["The crystal lies 22 meV per atom above another structure of this formula, one built by analogy with a form of Ba₃GaH, in space group Pnma. That structure has a formation energy of −1.354 eV per atom and 31.2 Å³ per atom, and is listed with 20 atoms in its primitive cell. On its own mesh of k-points, that structure's gap is zero in r²SCAN+rVV10 (a full calculation may find another magnetic order, and a gap that differs by about 1 eV).", "The relaxed crystal is itself among the listed phases, one from Alexandria.", "DFT often gives a metal weak moments that the real one lacks, so this one's may not be real."]}, "run_times": {"relaxation_and_ground_state": ["The learned potential PET-MAD, first guess at the structure, which DFT may not use (5 atoms): 11 s on 4 vCPUs (Intel Xeon).", "r²SCAN+rVV10 single point, 8 runs: from 6 s (5 atoms, 256 k-points, light settings) to 22 s (10 atoms, 128 k-points, spin-polarised, light settings) on 4 vCPUs (AMD EPYC), summing to 1.7 min.", "r²SCAN+rVV10 relaxation (5 atoms, 256 k-points, spin-polarised, 4 steps): 22 s on 4 vCPUs (AMD EPYC).", "r²SCAN+rVV10 single point with band energies (5 atoms, 9×9×9 k-mesh, bands at 68 k-points, spin-polarised): 8 s on 16 vCPUs (AMD EPYC).", "Together these used 11 vCPU-minutes."]}}